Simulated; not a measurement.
{"formula": "GdMn3V4O12", "space_group": "R-3", "property": "band gap and magnetic moments under pressure", "method": {"name": "r²SCAN+U (U = 1.7 eV on Mn and 1 eV on V), from cells of slightly less and more volume with the shape and atoms relaxed, at 0 K", "program": "dft", "known_error": "In our tests of r²SCAN on nine mostly stiff crystals without moments, the gap's dE/d ln V was on average 1.0 eV from the measured one and its dE/dP 7 meV per GPa, though a soft crystal's error per GPa can be many times that, and those tests say nothing of a magnet's slopes."}, "notes": ["The remaining notes are on the crystal's structure and ground state.", "The crystal's structure is within 0.1 Å of space group Im-3.", "In our tests on oxides, the gap in r²SCAN with a U missed measured ones by 0.5 eV on average, and was about as often too wide as too narrow.", "r²SCAN+U can choose the wrong magnetic order, or give one to a crystal that really has none.", "With a U, an order of the d orbitals can distort a crystal far more than it really does."], "caution": "Some of these results are doubtful; see the notes after them.", "values": {"gap_slope_with_pressure_meV_per_GPa": -3.7, "gap_slope_with_log_volume_eV": 0.8, "least_direct_gap_slope_with_log_volume_eV": 0.68, "log_moment_slope_with_log_volume": 0.17, "hydrostatic_bulk_modulus_GPa": 218}, "structure": {"cell": {"a": 10.535, "c": 6.441}, "sites": [["Gd", "3a", 0, 0, 0], ["Mn", "9e", 0.5, 0, 0], ["V", "3b", 0, 0, 0.5], ["V", "9d", 0.5, 0, 0.5], ["O", "18f", 0.0158, 0.1588, 0.6824], ["O", "18f", 0.0442, 0.2627, 0.0828]], "relaxed_in": "r²SCAN+U (U = 1.7 eV on Mn and 1 eV on V)", "starting_structure": "a calculated one from the Open Quantum Materials Database"}, "ground_state": {"method": "r²SCAN+U", "program": "dft", "energy_above_hull_meV_per_atom": 40, "band_gap_eV": 0.45, "magnetic_order": "ferromagnetic"}, "notes_on_the_results": {"notes": ["With 2% less and more volume (steps of 0.02 in ln V), and the shape and atoms relaxed, in the same magnetic order, the pressure changes by +4.55 and −4.17 GPa, which is a bulk modulus of 218 GPa. Each 1% of volume changes a by 0.34% and c by 0.32%.", "The r²SCAN+U gap changes by −16 meV when squeezed and by +16 meV when stretched, so dE/d ln V is 0.80 eV and dE/dP is −3.7 meV per GPa.", "The least direct gap changes by −15 meV when squeezed and by +12 meV when stretched, so its dE/d ln V is 0.68 eV and its dE/dP is −3.1 meV per GPa.", "The integral of the spin density's size, which is 1.40 μB per atom, changes by −0.33% when squeezed and by +0.36% when stretched, so d ln m/d ln V is 0.17. The net moment doesn't change.", "Its elastic constants didn't settle whether the structure is mechanically stable, and these results are for it with its symmetry kept.", "A slope of under 1 eV in the volume is within the method's error, so even its sign is unsure.", "The remaining notes are on the crystal's structure and ground state.", "The crystal's relaxation began in space group Im-3 with 20 atoms in the primitive cell, and didn't keep that symmetry."]}, "run_times": {"this_property": ["r²SCAN+U relaxation in a fixed cell, 5 runs (20 atoms, 6×6×6 k-mesh, spin-polarised): from 22 s (1 step) to 52 s (3 steps) on 16 vCPUs (AMD EPYC), summing to 3.0 min.", "r²SCAN+U single point with band energies, 3 runs (20 atoms, 6×6×6 k-mesh, spin-polarised): from 24 s (bands at 49 k-points) to 49 s (bands at 50 k-points) on 16 vCPUs (AMD EPYC), summing to 1.7 min.", "Together these used 75 vCPU-minutes."]}}